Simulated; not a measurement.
{"material": "Ni₂In on AlGaAs₂(110)", "family": "metallic compounds on III–V and II–VI semiconductors", "design": {"semiconductor": "AlGaAs2", "face": "(110)", "contact": "Ni2In"}, "name": "Ni₂In on AlGaAs₂(110)", "semiconductor": "AlGaAs2", "semiconductor_face": "(110)", "contact": "Ni2In", "contact_structure": "relaxed from COD 7063465", "contact_space_group": "P6_3/mmc", "spin": "none, so any magnetic order is left out", "terminating_element": null, "segregated_element": null, "method": "Periodic cells of alternating semiconductor and contact, each with two interfaces and its own orientation of the contact, which takes the strain. The learned potential PET-MAD chose each cell's endings and arrangement. Our DFT code then relaxed all but the semiconductor's middle in r²SCAN (with that build's own PAW datasets, at 480 eV). That build's own runs of the bulk crystals set its energies and levels against tables of the crystals' lattices, energies of formation and HSE06 band edges. Those tables and the comparison with measurements were made beforehand, with older builds of our DFT code. A barrier joins r²SCAN's Fermi level to the bulk's HSE06 band edges through the electrostatic potential in that middle, with spin–orbit coupling in the valence edge. It and the interface energy are means of the cell's two interfaces. The interface energy is against the bulk semiconductor and a bulk supercell of the strained contact that is free to distort, at the chemical potentials given, which are in the middle of any range that is left free, and against the pure element for any added atoms. That supercell has the area in which the cell was searched, and is at least 8 Å thick. The interface energy with no reservoir has each cell at the potentials that favour it least, of those that the two crystals allow with the difference between the two mixed elements held as given. A relaxation has settled once its forces are under 0.12 eV/Å and the next step promises under 0.03 eV, or once they are under 0.35 eV/Å and two steps have gained under 0.03 eV.", "check_against_measurements": {"summary": "This method failed its comparison with measurements on such contacts. Against 47 published barriers of cleanly laid contacts on III–V crystals, nearly all pure metals and two on an antimony-covered face, it was 0.30 eV off (root mean square), and 0.19 eV too low on average. The difference between two contacts on one crystal was 0.22 eV off, which is worse than the 0.17 eV of predicting none, though the difference between two semiconductors under one metal did beat that. These compounds, the ordered alloys and interface energies are unchecked. So these values are this method's, and aren't known to be a real contact's.", "properties": {}}, "notes": ["with one cell, the barrier is that of the arrangement found, and another search could give a different one", "arsenic's chemical potential is against its layers as r²SCAN relaxed them, which lie much further apart than in grey arsenic", "every interface is clean and at 0 K; the search lets the outer 3 to 4 Å of each crystal mix, which for a reactive metal can take up most or all of the contact, as that may be only 11 Å thick", "the search is short and can miss the lowest arrangement, and the barriers have no image lowering or band bending", "the k-mesh is shifted to leave out the zone's centre, so states at a band's very edge aren't sampled; a negative barrier means that the Fermi level lies in the band, and its size is rough", "VASP supplied the band edges' small steps from the k-mesh to the true extrema, and the spin–orbit shift", "the two mixed elements' chemical potentials differ as the energies of formation of AlAs and GaAs do, or as nearly as the contact allows", "AlGaAs₂ is an ordered crystal, which stands for the alloy with equal parts", "a parent compound's calculated gap is 0.2 to 0.4 eV too narrow, so this crystal's is probably narrower than the real alloy's"], "electron_barrier_eV": 1.04, "hole_barrier_eV": 0.7, "hse06_band_gap_eV": 1.74, "interface_energy_J_per_m2": 0.72, "interface_energy_with_no_reservoir_J_per_m2": 0.72, "values_are": "means over the cells", "cells_without_a_result": 0, "barrier_standard_error_eV": 0.14, "barrier_standard_error_is": "from the 0.14 eV by which such a contact's cells usually scatter", "chemical_potentials_against_the_elements_eV": {"Al": -0.79, "Ga": -0.45, "As": -0.45, "Ni": -0.01, "In": -0.02}, "cells": [{"contact_face": "(10-10)", "contact_strains_percent": [3.9, -0.9], "area_angstrom2": 91.0, "formula": "Al28As52Ga24In32Ni72", "electron_barrier_eV": 1.04, "hole_barrier_eV": 0.7, "interface_energy_J_per_m2": 0.72, "k_mesh": [4, 2, 1], "largest_force_eV_per_angstrom": 0.033, "relaxation_settled": true, "thickest_mixed_layer_angstrom": 0.1, "contact_atoms": 104, "contact_atoms_over_3.6_angstrom_from_the_semiconductors": 69, "structure_from_the_learned_potential": {"lattice_angstrom": [[4.015, 5.667, 0.0], [-12.044, 5.667, 0.0], [4.228, -3.047, 41.538]], "species": ["In", "In", "In", "In", "Ni", "Ni", "Ni", "Ni", "In", "Ni", "In", "In", "Ni", "Ni", "Ni", "Ni", "Ni", "Ni", "Ni", "Ni", "Ni", "In", "Ni", "Ni", "Al", "Al", "As", "Al", "Al", "As", "As", "As", "As", "As", "As", "As", "Ga", "Ga", "Ga", "Ga", "Al", "Al", "Al", "Al", "As", "As", "As", "As", "Ga", "As", "Ga", "As", "Ga", "As", "Ga", "As", "Al", "Al", "Al", "Al", "As", "As", "As", "As", "Ga", "As", "Ga", "As", "Ga", "As", "Ga", "As", "Al", "Al", "Al", "Al", "As", "As", "As", "As", "Ga", "As", "Ga", "As", "Ga", "As", "Ga", "As", "Al", "Al", "Al", "Al", "As", "As", "As", "As", "Ga", "As", "Ga", "As", "Ga", "As", "Ga", "As", "As", "As", "As", "As", "Al", "Al", "Al", "Al", "Ga", "Ga", "Ga", "As", "Ga", "As", "As", "As", "As", "As", "As", "Al", "As", "Al", "Al", "Ni", "Al", "In", "Ni", "Ni", "Ni", "Ni", "Ni", "Ni", "Ni", "Ni", "Ni", "Ni", "In", "In", "Ni", "In", "Ni", "Ni", "Ni", "Ni", "In", "In", "In", "In", "Ni", "Ni", "Ni", "Ni", "Ni", "Ni", "Ni", "Ni", "In", "In", "In", "In", "Ni", "Ni", "Ni", "Ni", "Ni", "Ni", "Ni", "Ni", "In", "In", "In", "In", "Ni", "Ni", "Ni", "Ni", "Ni", "Ni", "Ni", "Ni", "In", "In", "In", "In", "Ni", "Ni", "Ni", "Ni", "Ni", "Ni", "Ni", "Ni", "In", "In", "In", "In", "Ni", "Ni", "Ni", "Ni", "Ni", "Ni", "Ni", "Ni"], "cartesian_positions_angstrom": [[-3.9, 7.645, -16.082], [2.186, 4.702, -15.798], [-2.988, 3.717, -15.868], [-8.829, 5.667, -15.97], [-6.479, 6.727, -16.115], [-11.328, 5.892, -15.663], [-0.63, 5.064, -15.506], [-1.057, 7.496, -15.48], [-5.954, 4.321, -15.268], [-9.415, 7.895, -14.889], [-6.897, 8.991, -15.025], [0.023, 2.592, -14.761], [1.546, 7.123, -14.742], [-2.732, 6.479, -14.036], [3.418, 5.944, -13.692], [-5.216, 6.667, -13.957], [-7.652, 6.558, -13.703], [-10.098, 5.449, -13.528], [-4.151, 3.023, -13.509], [-1.869, 4.118, -13.483], [-4.091, 8.718, -13.505], [-0.228, 6.121, -13.242], [1.818, 4.172, -13.231], [-6.101, 4.668, -12.824], [-1.925, 2.023, -12.412], [-9.506, 7.718, -12.487], [-3.846, 5.098, -12.511], [-2.164, 8.044, -12.313], [-6.22, 8.06, -12.307], [-8.287, 4.888, -12.188], [-7.942, 10.098, -12.142], [-0.028, 3.848, -11.827], [-2.056, 1.308, -10.055], [-10.024, 7.173, -10.077], [-1.975, 7.097, -10.032], [-6.03, 7.142, -10.012], [-4.005, 5.739, -10.064], [-7.989, 11.354, -10.009], [-0.038, 5.537, -9.956], [-8.064, 5.742, -9.862], [-2.039, 2.789, -8.073], [-1.977, 8.5, -8.034], [-10.024, 8.52, -8.033], [-6.026, 8.521, -8.004], [-4.01, 4.254, -8.084], [-8.017, 9.921, -8.019], [-8.01, 4.208, -7.992], [-0.03, 4.176, -7.956], [-8.029, 5.667, -6.022], [-6.022, 7.089, -6.022], [-4.015, 5.667, -6.022], [-2.007, 7.089, -6.022], [4.015, 5.667, -6.022], [-10.037, 7.089, -6.022], [-0.0, 5.667, -6.022], [-2.007, 1.422, -6.022], [-6.022, 8.5, -4.015], [-6.022, 2.833, -4.015], [2.007, 2.833, -4.015], [-2.007, 2.833, -4.015], [-8.029, 4.245, -4.015], [-4.015, 4.245, -4.015], [-8.029, 9.911, -4.015], [-0.0, 4.245, -4.015], [-8.029, 5.667, -2.007], [-6.022, 7.089, -2.007], [-4.015, 5.667, -2.007], [-2.007, 7.089, -2.007], [4.015, 5.667, -2.007], [-10.037, 7.089, -2.007], [-0.0, 5.667, -2.007], [-2.007, 1.422, -2.007], [-6.022, 8.5, -0.0], [-6.022, 2.833, -0.0], [-10.037, 8.5, -0.0], [-2.007, 2.833, -0.0], [-8.029, 4.245, 0.0], [-4.015, 4.245, 0.0], [-8.029, 9.911, 0.0], [-0.0, 4.245, 0.0], [-8.029, 5.667, 2.007], [-6.022, 7.089, 2.007], [-4.015, 5.667, 2.007], [-2.007, 7.089, 2.007], [4.015, 5.667, 2.007], [-10.037, 7.089, 2.007], [0.0, 5.667, 2.007], [-2.007, 1.422, 2.007], [-6.022, 8.5, 4.015], [-6.022, 2.833, 4.015], [-10.037, 8.5, 4.015], [-2.007, 2.833, 4.015], [-8.029, 4.245, 4.015], [-4.015, 4.245, 4.015], [-8.029, 9.911, 4.015], [-0.0, 4.245, 4.015], [-8.029, 5.667, 6.022], [-6.022, 7.089, 6.022], [-4.015, 5.667, 6.022], [-2.007, 7.089, 6.022], [4.015, 5.667, 6.022], [-10.037, 7.089, 6.022], [0.0, 5.667, 6.022], [-2.007, 1.422, 6.022], [-4.069, 4.185, 7.952], [0.013, 4.236, 7.991], [-8.0, 9.866, 7.988], [-8.032, 4.257, 8.089], [-10.033, 8.522, 7.995], [-2.014, 2.858, 8.032], [-2.054, 8.466, 8.054], [-5.99, 8.46, 8.113], [-8.062, 11.451, 9.801], [0.045, 5.676, 9.952], [-4.111, 5.555, 9.938], [-10.031, 7.148, 9.999], [-7.975, 5.777, 10.038], [-2.066, 6.93, 9.982], [-2.005, 1.524, 10.081], [-6.005, 7.193, 10.261], [-4.004, 3.737, 11.75], [0.048, 4.444, 12.086], [-8.269, 10.68, 12.154], [-10.297, 8.075, 12.278], [-7.873, 4.967, 12.441], [-1.903, 7.48, 12.349], [-1.421, 2.117, 12.502], [-6.131, 10.221, 12.802], [-6.592, 7.886, 12.929], [-4.391, 6.096, 12.989], [-5.809, 3.906, 13.335], [1.951, 5.507, 13.523], [-4.16, 8.612, 13.441], [-2.273, 4.239, 13.249], [0.459, 0.902, 13.71], [-8.53, 9.044, 13.676], [-9.055, 6.636, 13.76], [-0.555, 5.874, 13.712], [-6.716, 5.913, 14.311], [-2.569, 6.914, 14.608], [-3.939, 2.528, 14.669], [1.08, 3.324, 15.004], [-1.392, 2.096, 14.924], [-5.827, 10.011, 15.229], [-5.094, 7.419, 15.298], [-4.46, 5.019, 15.274], [0.77, 5.907, 15.653], [-10.407, 6.706, 16.03], [3.284, 5.518, 15.976], [-2.807, 9.201, 15.79], [-7.898, 7.57, 15.946], [-1.72, 4.641, 15.829], [-0.167, 2.447, 17.177], [-1.1, 7.126, 16.853], [-6.107, 5.828, 16.928], [-7.195, 9.723, 17.448], [-2.614, 2.132, 17.097], [-3.476, 6.543, 16.927], [-8.511, 5.161, 17.29], [-9.659, 8.931, 17.4], [-10.38, 6.545, 18.597], [0.604, 5.453, 18.184], [-4.226, 4.17, 17.764], [-5.091, 8.264, 17.936], [3.205, 5.45, 18.57], [-1.638, 4.134, 18.357], [-2.506, 8.711, 18.292], [-7.453, 7.227, 18.465], [0.774, 3.237, 19.287], [-0.258, 7.747, 19.084], [-5.217, 6.094, 19.242], [-6.116, 9.856, 19.658], [-1.535, 1.983, 19.61], [-2.513, 6.39, 19.365], [-7.549, 4.94, 19.714], [-8.611, 8.988, 19.888], [-0.777, 4.582, 20.629], [-5.845, 3.093, 20.728], [-6.72, 7.354, 20.82], [-11.772, 5.813, 20.819], [-3.294, 3.971, 20.394], [-4.285, 8.083, 20.705], [-9.248, 6.471, 21.075], [1.754, 5.212, 20.735], [1.03, 2.784, 21.8], [0.048, 7.096, 21.556], [-4.949, 5.52, 21.753], [-5.981, 9.734, 22.159], [-1.293, 1.518, 22.092], [-2.369, 6.143, 21.859], [-7.325, 4.514, 22.225], [-8.296, 8.473, 22.365], [0.235, 4.939, 22.9], [-4.968, 3.283, 23.076], [-5.983, 7.369, 23.203], [-10.91, 6.319, 23.109], [-2.239, 3.836, 22.874], [-3.366, 7.92, 23.348], [-8.324, 6.393, 23.708], [2.87, 5.087, 23.399], [-1.414, 6.241, 24.134], [-6.362, 4.799, 24.458], [-7.317, 9.158, 24.482], [-0.422, 2.314, 24.196], [-4.002, 5.423, 24.282], [-8.926, 3.998, 24.601], [-9.978, 8.494, 24.342], [-2.949, 1.438, 23.985]]}, "structure_relaxed_in_r2scan": {"lattice_angstrom": [[4.015, 5.667, 0.0], [-12.044, 5.667, 0.0], [4.242, -3.046, 41.523]], "species": ["In", "In", "In", "In", "Ni", "Ni", "Ni", "Ni", "In", "Ni", "In", "In", "Ni", "Ni", "Ni", "Ni", "Ni", "Ni", "Ni", "Ni", "Ni", "In", "Ni", "Ni", "Al", "Al", "As", "Al", "Al", "As", "As", "As", "As", "As", "As", "As", "Ga", "Ga", "Ga", "Ga", "Al", "Al", "Al", "Al", "As", "As", "As", "As", "Ga", "As", "Ga", "As", "Ga", "As", "Ga", "As", "Al", "Al", "Al", "Al", "As", "As", "As", "As", "Ga", "As", "Ga", "As", "Ga", "As", "Ga", "As", "Al", "Al", "Al", "Al", "As", "As", "As", "As", "Ga", "As", "Ga", "As", "Ga", "As", "Ga", "As", "Al", "Al", "Al", "Al", "As", "As", "As", "As", "Ga", "As", "Ga", "As", "Ga", "As", "Ga", "As", "As", "As", "As", "As", "Al", "Al", "Al", "Al", "Ga", "Ga", "Ga", "As", "Ga", "As", "As", "As", "As", "As", "As", "Al", "As", "Al", "Al", "Ni", "Al", "In", "Ni", "Ni", "Ni", "Ni", "Ni", "Ni", "Ni", "Ni", "Ni", "Ni", "In", "In", "Ni", "In", "Ni", "Ni", "Ni", "Ni", "In", "In", "In", "In", "Ni", "Ni", "Ni", "Ni", "Ni", "Ni", "Ni", "Ni", "In", "In", "In", "In", "Ni", "Ni", "Ni", "Ni", "Ni", "Ni", "Ni", "Ni", "In", "In", "In", "In", "Ni", "Ni", "Ni", "Ni", "Ni", "Ni", "Ni", "Ni", "In", "In", "In", "In", "Ni", "Ni", "Ni", "Ni", "Ni", "Ni", "Ni", "Ni", "In", "In", "In", "In", "Ni", "Ni", "Ni", "Ni", "Ni", "Ni", "Ni", "Ni"], "cartesian_positions_angstrom": [[-3.908, 7.655, -16.047], [2.176, 4.711, -15.794], [-3.009, 3.755, -15.858], [-8.82, 5.672, -15.968], [-6.481, 6.774, -16.109], [-11.32, 5.891, -15.688], [-0.65, 5.049, -15.492], [-1.052, 7.5, -15.496], [-5.964, 4.334, -15.265], [-9.393, 7.898, -14.891], [-6.935, 9.021, -14.996], [0.046, 2.588, -14.744], [1.55, 7.169, -14.76], [-2.709, 6.457, -14.038], [3.398, 5.935, -13.72], [-5.192, 6.639, -13.928], [-7.63, 6.56, -13.7], [-10.095, 5.494, -13.546], [-4.154, 3.017, -13.507], [-1.885, 4.111, -13.482], [-4.082, 8.695, -13.475], [-0.198, 6.106, -13.26], [1.769, 4.169, -13.25], [-6.12, 4.635, -12.822], [-1.886, 2.002, -12.416], [-9.475, 7.749, -12.483], [-3.876, 5.096, -12.516], [-2.143, 8.011, -12.314], [-6.225, 8.047, -12.305], [-8.293, 4.902, -12.203], [-7.933, 10.098, -12.163], [-0.052, 3.82, -11.82], [-2.053, 1.294, -10.054], [-10.023, 7.175, -10.074], [-1.961, 7.096, -10.021], [-6.025, 7.142, -10.006], [-3.993, 5.743, -10.072], [-7.982, 11.337, -10.012], [-0.035, 5.524, -9.958], [-8.06, 5.742, -9.875], [-2.042, 2.782, -8.076], [-1.972, 8.507, -8.03], [-10.024, 8.521, -8.033], [-6.021, 8.521, -8.003], [-4.002, 4.263, -8.084], [-8.015, 9.925, -8.009], [-8.009, 4.218, -7.995], [-0.032, 4.179, -7.951], [-8.029, 5.667, -6.022], [-6.022, 7.089, -6.022], [-4.015, 5.667, -6.022], [-2.007, 7.089, -6.022], [4.015, 5.667, -6.022], [-10.037, 7.089, -6.022], [0.0, 5.667, -6.022], [-2.007, 1.422, -6.022], [-6.022, 8.5, -4.015], [-6.022, 2.833, -4.015], [2.007, 2.833, -4.015], [-2.007, 2.833, -4.015], [-8.029, 4.245, -4.015], [-4.015, 4.245, -4.015], [-8.029, 9.911, -4.015], [0.0, 4.245, -4.015], [-8.029, 5.667, -2.007], [-6.022, 7.089, -2.007], [-4.015, 5.667, -2.007], [-2.007, 7.089, -2.007], [4.015, 5.667, -2.007], [-10.037, 7.089, -2.007], [0.0, 5.667, -2.007], [-2.007, 1.422, -2.007], [-6.022, 8.5, 0.0], [-6.022, 2.833, 0.0], [-10.037, 8.5, 0.0], [-2.007, 2.833, 0.0], [-8.029, 4.245, 0.0], [-4.015, 4.245, 0.0], [-8.029, 9.911, 0.0], [0.0, 4.245, 0.0], [-8.029, 5.667, 2.007], [-6.022, 7.089, 2.007], [-4.015, 5.667, 2.007], [-2.007, 7.089, 2.007], [4.015, 5.667, 2.007], [-10.037, 7.089, 2.007], [0.0, 5.667, 2.007], [-2.007, 1.422, 2.007], [-6.022, 8.5, 4.015], [-6.022, 2.833, 4.015], [-10.037, 8.5, 4.015], [-2.007, 2.833, 4.015], [-8.029, 4.245, 4.015], [-4.015, 4.245, 4.015], [-8.029, 9.911, 4.015], [0.0, 4.245, 4.015], [-8.029, 5.667, 6.022], [-6.022, 7.089, 6.022], [-4.015, 5.667, 6.022], [-2.007, 7.089, 6.022], [4.015, 5.667, 6.022], [-10.037, 7.089, 6.022], [0.0, 5.667, 6.022], [-2.007, 1.422, 6.022], [-4.071, 4.193, 7.954], [0.015, 4.237, 7.983], [-8.002, 9.871, 7.983], [-8.032, 4.257, 8.079], [-10.03, 8.519, 7.995], [-2.014, 2.861, 8.032], [-2.055, 8.458, 8.06], [-5.993, 8.466, 8.104], [-8.06, 11.45, 9.802], [0.046, 5.658, 9.959], [-4.113, 5.557, 9.953], [-10.028, 7.144, 9.992], [-7.973, 5.76, 10.046], [-2.064, 6.923, 9.986], [-2.006, 1.521, 10.075], [-6.008, 7.19, 10.238], [-4.031, 3.737, 11.75], [0.056, 4.435, 12.102], [-8.267, 10.667, 12.148], [-10.302, 8.067, 12.275], [-7.891, 4.971, 12.45], [-1.842, 7.472, 12.359], [-1.422, 2.13, 12.499], [-6.135, 10.234, 12.8], [-6.565, 7.899, 12.857], [-4.367, 6.095, 13.021], [-5.837, 3.908, 13.357], [1.977, 5.517, 13.548], [-4.17, 8.617, 13.447], [-2.306, 4.237, 13.269], [0.471, 0.883, 13.693], [-8.531, 9.031, 13.669], [-9.066, 6.629, 13.773], [-0.562, 5.87, 13.719], [-6.712, 5.953, 14.29], [-2.548, 6.952, 14.628], [-3.912, 2.521, 14.663], [1.08, 3.32, 15.004], [-1.347, 2.092, 14.917], [-5.83, 9.998, 15.224], [-5.091, 7.419, 15.326], [-4.45, 5.018, 15.291], [0.77, 5.886, 15.667], [-10.403, 6.704, 16.044], [3.292, 5.494, 15.961], [-2.807, 9.225, 15.799], [-7.898, 7.578, 15.934], [-1.702, 4.638, 15.827], [-0.159, 2.434, 17.183], [-1.097, 7.12, 16.868], [-6.095, 5.826, 16.938], [-7.188, 9.711, 17.433], [-2.603, 2.135, 17.081], [-3.474, 6.548, 16.921], [-8.524, 5.167, 17.284], [-9.646, 8.92, 17.395], [-10.381, 6.553, 18.599], [0.623, 5.458, 18.184], [-4.207, 4.165, 17.774], [-5.08, 8.281, 17.957], [3.216, 5.458, 18.561], [-1.616, 4.119, 18.355], [-2.503, 8.709, 18.307], [-7.46, 7.215, 18.454], [0.762, 3.248, 19.282], [-0.258, 7.745, 19.087], [-5.221, 6.101, 19.23], [-6.113, 9.875, 19.656], [-1.545, 1.98, 19.626], [-2.511, 6.379, 19.363], [-7.553, 4.941, 19.714], [-8.62, 8.99, 19.872], [-0.779, 4.579, 20.63], [-5.844, 3.084, 20.722], [-6.721, 7.351, 20.805], [-11.78, 5.812, 20.819], [-3.298, 3.98, 20.394], [-4.279, 8.08, 20.703], [-9.252, 6.466, 21.066], [1.748, 5.213, 20.734], [1.042, 2.791, 21.808], [0.057, 7.108, 21.568], [-4.945, 5.526, 21.745], [-5.965, 9.734, 22.154], [-1.277, 1.512, 22.112], [-2.364, 6.136, 21.857], [-7.324, 4.505, 22.22], [-8.266, 8.467, 22.35], [0.201, 4.952, 22.903], [-4.987, 3.3, 23.069], [-5.984, 7.365, 23.196], [-10.942, 6.308, 23.095], [-2.257, 3.834, 22.874], [-3.372, 7.908, 23.336], [-8.343, 6.386, 23.696], [2.842, 5.066, 23.382], [-1.436, 6.229, 24.177], [-6.364, 4.83, 24.456], [-7.327, 9.143, 24.481], [-0.426, 2.34, 24.205], [-4.004, 5.426, 24.276], [-8.927, 3.997, 24.588], [-9.972, 8.483, 24.337], [-2.948, 1.43, 23.991]]}}], "notes_on_the_results": {"notes": ["at this strain the contact's ideal crystal is unstable, and distorts in the cell as it does in the bulk; the interface energy is rough, since a thin film needn't distort just as that bulk does, and each 0.03 eV an atom between them is worth about 0.3 J/m², or 38% of the interface energy"]}, "run_times": ["structure search with the learned potential PET-MAD (208 atoms): 1,219 s on 16 vCPUs (AMD EPYC).", "r²SCAN relaxation of a contact's cell in our DFT code (208 atoms): 252 s on 32 vCPUs (Intel Xeon).", "r²SCAN single point of a contact's cell in our DFT code (208 atoms): 217 s on 32 vCPUs (Intel Xeon).", "r²SCAN single point of the bulk semiconductor in our DFT code (4 atoms): 3 s on 16 vCPUs (AMD EPYC).", "r²SCAN single points of the bulk references in our DFT code, 4 runs (1 to 4 atoms): 6 to 17 s each on 8 vCPUs (AMD EPYC, Intel Xeon).", "r²SCAN single points of the bulk references in our DFT code, 3 runs (1 to 6 atoms): 4 to 6 s each on 16 vCPUs (AMD EPYC, Intel Xeon).", "relaxation of the strained bulk contact with the learned potential PET-MAD (6 atoms): 12 s on 4 vCPUs (Intel Xeon).", "relaxations of a shaken bulk supercell with the learned potential PET-MAD (96 atoms): 119 s on 16 vCPUs (AMD EPYC).", "r²SCAN relaxation of a bulk supercell of the contact in our DFT code (96 atoms): 95 s on 16 vCPUs (AMD EPYC).", "r²SCAN single point of a bulk supercell of the contact in our DFT code, 2 runs (96 atoms): 56 to 58 s each on 32 vCPUs (AMD EPYC, Intel Xeon)."]}